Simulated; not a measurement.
{"formula": "K3Pm2YSe6", "space_group": "C2/m", "property": "band gap", "method": {"name": "HSE06, without phonons or spin–orbit coupling", "program": "our DFT code", "known_error": "In our tests on six semiconductors with 4f electrons in the core, HSE06's gap was narrower than the measured one, mostly an edge of absorption, by 0.35 eV on average and by up to 0.6."}, "notes": ["HSE06's band edges were sought on its k-mesh, at points where the ground state's bands lie at or near their edges, and where its own levels pointed to a narrower gap. So a place that symmetry doesn't fix is usually taken from those bands, and is only rough.", "Real 4f levels can lie within the gap, and absorb light below it.", "Coordinates of k are in the reciprocal axes of the conventional cell.", "The remaining notes are on the crystal's structure and ground state.", "Pm is calculated as trivalent, with its 4f electrons held in the core, so their moment and levels are left out. Its PAW file is pslibrary's, regenerated with an added f projector that was set by agreement with VASP."], "values": {"band_gap_eV": 2.67, "gap_type": "indirect", "valence_top_at": "Γ", "conduction_bottom_at": "zone-boundary point k = (0, 1, 0)", "least_direct_gap_eV": 3.14, "least_direct_gap_at": "near k = (0, 0.85, 0)"}, "structure": {"cell": {"a": 7.357, "b": 12.743, "c": 7.951, "beta": 107.98}, "sites": [["K", "2a", 0, 0, 0], ["K", "4g", 0, 0.332, 0], ["Pm", "4h", 0, 0.1665, 0.5], ["Y", "2d", 0, 0.5, 0.5], ["Se", "4i", 0.2432, 0, 0.7115], ["Se", "8j", 0.2341, 0.3363, 0.7112]], "relaxed_in": "r²SCAN+rVV10", "starting_structure": "a calculated one from the Alexandria database"}, "ground_state": {"method": "r²SCAN+rVV10", "program": "our DFT code", "energy_above_hull_meV_per_atom": 2, "band_gap_eV": 2.2, "magnetic_order_without_4f_moments": "none"}, "run_times": {"this_property": ["Our DFT code, HSE06 single point with band energies (12 atoms, 3×3×3 k-mesh, bands at 7 k-points): 2.4 min on 16 vCPUs (Intel Xeon)."]}}